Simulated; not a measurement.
{"formula": "Cs3GaBr4", "space_group": "Pmn2_1", "property": "electric field gradients and quadrupole couplings", "method": {"name": "r²SCAN+rVV10", "program": "dft", "known_error": "In our tests on 74 crystals, 83 quadrupole couplings of various elements lay typically 10% from the measured ones, and within 25% four times in five, though small ones can be far off."}, "notes": ["The gradients are for atoms at rest. Vzz is the tensor's principal value of largest size. A coupling is the size of eQVzz/h, for the isotope's tabulated quadrupole moment Q (Stone, IAEA, INDC(NDS)-0833, 2021). A site's number counts its element's sites in the structure's order.", "The remaining notes are on the crystal's structure and ground state.", "The gap of a halide in r²SCAN+rVV10 is typically 25 to 35% too narrow, by our tests."], "structure": {"cell": {"a": 13.695, "b": 7.111, "c": 7.117}, "sites": [["Cs", "2a", 0, 0.2201, 0], ["Cs", "4b", 0.2499, 0.2544, 0.4709], ["Ga", "2a", 0, 0.7331, 0.4928], ["Br", "2a", 0, 0.1162, 0.5021], ["Br", "2a", 0, 0.7185, 0.1103], ["Br", "4b", 0.238, 0.7538, 0.4713]], "relaxed_in": "r²SCAN+rVV10", "starting_structure": "a calculated one from the Alexandria database"}, "values": {"sites": {"Cs1": {"Vzz_1e21_V_per_m2": -1.12, "asymmetry": 0.59, "isotope": "133Cs", "quadrupole_coupling_size_MHz": 0.093, "highest_NQR_line_MHz": 0.019}, "Cs2": {"Vzz_1e21_V_per_m2": 4.24, "asymmetry": 0.39, "isotope": "133Cs", "quadrupole_coupling_size_MHz": 0.351, "highest_NQR_line_MHz": 0.074}, "Ga": {"Vzz_1e21_V_per_m2": 5.15, "asymmetry": 0.69, "isotope": "69Ga", "quadrupole_coupling_size_MHz": 21.3, "highest_NQR_line_MHz": 11.5}, "Br1": {"Vzz_1e21_V_per_m2": 13.1, "asymmetry": 0.18, "Vzz_axis": "along b (towards a neighbouring Ga)", "isotope": "79Br", "quadrupole_coupling_size_MHz": 97.8, "highest_NQR_line_MHz": 49.1}, "Br2": {"Vzz_1e21_V_per_m2": 13.0, "asymmetry": 0.19, "Vzz_axis": "along c (towards a neighbouring Ga)", "isotope": "79Br", "quadrupole_coupling_size_MHz": 97.2, "highest_NQR_line_MHz": 48.9}, "Br3": {"Vzz_1e21_V_per_m2": 4.64, "asymmetry": 0.04, "Vzz_axis": "along its bonds to Cs and Ga", "isotope": "79Br", "quadrupole_coupling_size_MHz": 34.6, "highest_NQR_line_MHz": 17.3}}}, "ground_state": {"method": "r²SCAN+rVV10", "program": "dft", "energy_above_hull_meV_per_atom": 107, "magnetic_order": "none"}, "notes_on_the_results": {"notes": ["By Löwdin's projections, Br1's p orbital along the axis of Vzz holds 1.70 electrons, and the two across it 1.83 each on average; Br2's p orbital along the axis of Vzz holds 1.70 electrons, and the two across it 1.83 each on average; Br3's p orbital along the axis of Vzz holds 1.78 electrons, and the two across it 1.82 each on average. These counts move charge from anions to cations, so they compare only between sites with like neighbours, and to about 0.03 electron. In our tests an imbalance of under 0.2 electron followed the gradient poorly."]}, "run_times": {"this_property": ["r²SCAN+rVV10 single point with electric field gradients (16 atoms, 64 k-points): 27 s on 16 vCPUs (Intel Xeon).", "r²SCAN+rVV10 single point (16 atoms, 64 k-points): 37 s on 16 vCPUs (Intel Xeon).", "Together these used 17 vCPU-minutes."]}}